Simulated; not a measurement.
{"formula": "Lu2MgSe4", "space_group": "Fd-3m", "property": "phonon spectrum", "method": {"name": "harmonic phonons by finite displacements in r²SCAN+rVV10", "program": "The DFT code for the forces and phonopy 4.13 for the interpolation, with our own scripts for the force constants and sums", "known_error": "In our tests of r²SCAN on insulators without moments, the highest optical frequency at Γ, without any longitudinal shift, was typically 1.3% from the measured one (91 crystals) and the entropy at 298 K 1.2% (62), with nine in ten within about 6 and 4%, but one soft polar mode was 30% too low."}, "notes": ["The force constants are from frozen waves at 3 distinct wavevectors, on a superlattice that is at least 16 Å across.", "The LO–TO splitting is from Born charges and ε∞ found by perturbation theory with r²SCAN.", "The optical frequencies at Γ are without the shift of the longitudinal modes.", "The sums over the modes are given whether or not the crystal survives to each temperature, and leave out anharmonicity and thermal expansion.", "An instability between the calculated wavevectors could be missed, as could a weak one to a uniform strain.", "The Debye temperature is that of a Debye spectrum with the same mean frequency, and can lie far from the usual one, which rests on the sound waves.", "The dispersion's lines are in the reciprocal axes of the conventional cell, and run from Γ up to the wave that doubles the primitive cell. A point with * is interpolated, which is least sure for the lowest branches, and can make a real mode imaginary. At ζ = 0 the longitudinal modes have their shift for that direction.", "The remaining notes are on the crystal's structure and ground state.", "The gap in r²SCAN+rVV10 is typically 20 to 30% too narrow, by our tests."], "caution": "The crystal's structure or ground state is in some doubt; see the notes after the results.", "values": {"has_imaginary_modes": false, "highest_frequency_cm-1": 295, "optical_frequencies_at_gamma_cm-1": [45, 45, 45, 71, 71, 74, 74, 74, 126, 126, 126, 129, 129, 132, 132, 132, 134, 134, 134, 142, 142, 142, 142, 160, 160, 164, 164, 164, 183, 183, 183, 208, 211, 260, 260, 260, 269, 269, 269], "highest_longitudinal_frequency_at_gamma_cm-1": 295, "frequencies_at_zone_boundary_cm-1": {"L": [32, 32, 41, 51, 51, 64, 64, 78, 78, 82, 86, 100, 127, 127, 131, 134, 134, 136, 136, 139, 141, 141, 148, 153, 153, 154, 154, 160, 160, 167, 169, 172, 172, 172, 202, 219, 261, 261, 262, 262, 268, 295], "X": [40, 40, 53, 53, 61, 61, 73, 73, 74, 74, 103, 103, 126, 126, 127, 127, 137, 137, 139, 139, 142, 142, 150, 150, 153, 153, 153, 153, 159, 159, 177, 177, 179, 179, 202, 202, 257, 257, 263, 263, 285, 285]}, "dispersion_cm-1": {"(ζ, 0, 0)": {"ζ = 0": [0, 0, 0, 45, 45, 45, 71, 71, 73, 73, 74, 126, 126, 126, 129, 129, 132, 132, 132, 134, 134, 142, 142, 142, 142, 160, 160, 164, 164, 164, 166, 183, 183, 188, 208, 211, 260, 260, 269, 269, 269, 295], "ζ = 1/2*": [30, 30, 47, 47, 49, 51, 68, 68, 76, 76, 84, 120, 127, 127, 127, 128, 131, 131, 135, 138, 138, 146, 148, 148, 152, 157, 158, 158, 158, 163, 166, 174, 182, 182, 204, 213, 261, 261, 264, 264, 273, 293], "ζ = 1": [40, 40, 53, 53, 61, 61, 73, 73, 74, 74, 103, 103, 126, 126, 127, 127, 137, 137, 139, 139, 142, 142, 150, 150, 153, 153, 153, 153, 159, 159, 177, 177, 179, 179, 202, 202, 257, 257, 263, 263, 285, 285]}, "(ζ, ζ, 0)": {"ζ = 0": [0, 0, 0, 45, 45, 45, 71, 71, 73, 73, 74, 126, 126, 126, 129, 129, 132, 132, 132, 134, 134, 142, 142, 142, 142, 160, 160, 164, 164, 164, 166, 183, 183, 188, 208, 211, 260, 260, 269, 269, 269, 295], "ζ = 1/2*": [31, 43, 47, 48, 51, 63, 64, 73, 75, 81, 86, 105, 127, 130, 130, 131, 134, 135, 136, 137, 138, 144, 149, 150, 152, 153, 155, 159, 162, 167, 167, 169, 174, 181, 202, 214, 259, 263, 264, 265, 270, 291], "ζ = 1": [40, 40, 53, 53, 61, 61, 73, 73, 74, 74, 103, 103, 126, 126, 127, 127, 137, 137, 139, 139, 142, 142, 150, 150, 153, 153, 153, 153, 159, 159, 177, 177, 179, 179, 202, 202, 257, 257, 263, 263, 285, 285]}, "(ζ, ζ, ζ)": {"ζ = 0": [0, 0, 0, 45, 45, 45, 71, 71, 73, 73, 74, 126, 126, 126, 129, 129, 132, 132, 132, 134, 134, 142, 142, 142, 142, 160, 160, 164, 164, 164, 166, 183, 183, 188, 208, 211, 260, 260, 269, 269, 269, 295], "ζ = 1/4*": [22, 22, 43, 49, 49, 50, 68, 68, 75, 75, 83, 117, 127, 127, 128, 131, 131, 134, 134, 136, 136, 141, 148, 148, 148, 158, 158, 161, 161, 161, 168, 178, 178, 182, 205, 216, 260, 260, 266, 266, 268, 295], "ζ = 1/2": [32, 32, 41, 51, 51, 64, 64, 78, 78, 82, 86, 100, 127, 127, 131, 134, 134, 136, 136, 139, 141, 141, 148, 153, 153, 154, 154, 160, 160, 167, 169, 172, 172, 172, 202, 219, 261, 261, 262, 262, 268, 295]}}, "density_of_states": {"bin_width_cm-1": 20, "percent_of_modes": [0, 3, 9, 10, 5, 2, 20, 20, 11, 1, 5, 0, 2, 9, 3]}, "mean_frequency_cm-1": 145, "mean_frequency_by_element_cm-1": {"Lu": 101, "Mg": 235, "Se": 144}, "debye_temperature_of_the_mean_frequency_K": 278, "widest_gap_cm-1": 38, "branch_groups": [{"branches": 34, "range_cm-1": [0, 188], "kinetic_energy_percent": {"Se": 62, "Lu": 34}}, {"branches": 2, "range_cm-1": [200, 219], "kinetic_energy_percent": {"Se": 83, "Lu": 17}}, {"branches": 6, "range_cm-1": [257, 295], "kinetic_energy_percent": {"Mg": 76, "Se": 23}}], "zero_point_energy_meV_per_atom": 26.9, "vibrational_free_energy_meV_per_atom": {"50 K": 26, "100 K": 21, "200 K": -2, "298 K": -36, "600 K": -184, "1000 K": -439}, "vibrational_entropy_J_per_K_mol_atoms": {"50 K": 5.2, "100 K": 14.5, "200 K": 28.5, "298 K": 37.8, "600 K": 54.8, "1000 K": 67.4}, "isochoric_heat_capacity_J_per_K_mol_atoms": {"50 K": 9.0, "100 K": 17.4, "200 K": 22.5, "298 K": 23.8, "600 K": 24.6, "1000 K": 24.8}, "isochoric_specific_heat_at_298_K_J_per_g_K": 0.241, "mean_on_site_force_constant_N_per_m": {"Lu": 132, "Mg": 85, "Se": 109}, "rms_displacement_along_one_axis_at_298_K_Å": {"Lu": 0.101, "Mg": 0.109, "Se": 0.1}, "rms_displacement_along_one_axis_at_0_K_Å": {"Lu": 0.036, "Mg": 0.059, "Se": 0.043}}, "structure": {"origin_choice": 2, "cell": {"a": 11.406}, "sites": [["Lu", "16c", 0, 0, 0], ["Mg", "8b", 0.375, 0.375, 0.375], ["Se", "32e", 0.2447, 0.2447, 0.2447]], "relaxed_in": "r²SCAN+rVV10", "starting_structure": "a calculated one from the Materials Project"}, "ground_state": {"method": "r²SCAN+rVV10", "program": "dft", "energy_above_hull_meV_per_atom": 0, "magnetic_order": "none"}, "notes_on_the_results": {"notes": ["The zone's boundary is listed only where a wave doubles the cell. The softest mode there has 57% of its kinetic energy on Lu and 42% on Se, and moves the atoms mostly across the wavevector.", "The remaining notes are on the crystal's structure and ground state.", "Learned potentials relaxed some other structures of this formula and put them higher, and DFT didn't calculate them, so one may still be lower."]}, "run_times": {"this_property": ["r²SCAN+rVV10 single point (14 atoms, 4×4×4 k-mesh): 20 s on 4 vCPUs (AMD EPYC).", "r²SCAN+rVV10 single point, 14 runs: from 22 s (14 atoms, 4×4×4 k-mesh) to 64 s (28 atoms, 32 k-points) on 16 vCPUs (AMD EPYC), summing to 9.2 min.", "r²SCAN DFPT permittivity and Born charges with their ground state (14 atoms, 4×4×4 k-mesh, further k-points of its own for the field's response): 46 s on 4 vCPUs (Intel Xeon 6975P-C).", "phonopy, phonon spectrum and thermal properties from given force constants (14 atoms): 2 s on 4 vCPUs (AMD EPYC).", "phonopy, phonon density of states from given force constants (14 atoms): 2 s on 4 vCPUs (AMD EPYC).", "phonopy, phonon dispersion from given force constants (14 atoms): 2 s on 4 vCPUs (AMD EPYC).", "Together these used 2.5 vCPU-hours."]}}